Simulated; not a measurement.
{"formula": "Ca2YPd2", "space_group": "P4/mbm", "property": "electric field gradients and quadrupole couplings", "method": {"name": "r²SCAN", "program": "our DFT code", "known_error": "In our tests on 74 crystals, 83 quadrupole couplings of various elements lay typically 10% from the measured ones, and within 25% four times in five, though small ones can be far off."}, "notes": ["The gradients are for atoms at rest. Vzz is the tensor's principal value of largest size. A coupling is the size of eQVzz/h, for the isotope's tabulated quadrupole moment Q (Stone, IAEA, INDC(NDS)-0833, 2021).", "The gradient at Pd is what is left of large parts that cancel. In our repeats of gradients over 0.3 × 10²¹ V/m² that passed our other checks, our DFT code's and VASP's sizes differed by over a quarter at 3 of 36 sites of Pd and 12 of 55 of Pt."], "caution": "Some of these results are doubtful; see the notes after them.", "structure": {"cell": {"a": 7.491, "c": 4.426}, "sites": [["Ca", "4g", 0.1642, 0.6642, 0], ["Y", "2b", 0, 0, 0.5], ["Pd", "4h", 0.3685, 0.8685, 0.5]], "relaxed_in": "r²SCAN", "starting_structure": "a calculated one from the Open Quantum Materials Database"}, "values": {"sites": {"Ca": {"Vzz_1e21_V_per_m2": 1.58, "asymmetry": 0.99, "isotope": "43Ca", "quadrupole_coupling_size_MHz": 1.56, "highest_NQR_line_MHz": 0.299}, "Y": {"Vzz_1e21_V_per_m2": 5.11, "asymmetry": 0.0}, "Pd": {"Vzz_1e21_V_per_m2": -8.8, "asymmetry": 0.93, "isotope": "105Pd", "quadrupole_coupling_size_MHz": 140, "highest_NQR_line_MHz": 37.6}}}, "ground_state": {"method": "r²SCAN", "program": "our DFT code", "energy_above_hull_meV_per_atom": 83, "magnetic_order": "none"}, "notes_on_the_results": {"notes": ["At Y and Pd, a coarser mesh of k-points may change the gradient by up to a quarter, or by 0.04 × 10²¹ V/m² where it is small.", "Where the asymmetry is near 1, Vzz's sign and axis say little."]}, "run_times": {"this_property": ["Our DFT code, r²SCAN single point with electric field gradients (10 atoms, 1,536 k-points): 16 s on 16 vCPUs (AMD EPYC).", "Our DFT code, r²SCAN single point with electric field gradients (10 atoms, 720 k-points): 49 s on 4 vCPUs (Intel Xeon).", "Together these used 7.5 vCPU-minutes."]}}